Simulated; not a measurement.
{"formula": "CaCu2SnS4", "space_group": "I-42m", "property": "infrared spectrum", "method": {"name": "r²SCAN, from the harmonic vibrations at Γ and the Born charges", "program": "dft", "known_error": "In our tests of r²SCAN on 200 measured infrared and Raman lines of 41 crystals, half of the frequencies were within 1.6% and nine in ten within 7%, soft ones worst, but no intensity was compared with a measurement."}, "notes": ["By symmetry, the optical modes are 2A1 + 2B1, seen in Raman spectra alone; 4B2 + 6E, seen in both Raman and infrared spectra; and A2, seen in neither.", "Only a few kinds of bond are examined in naming a mode's motion, so it may also stretch others.", "The lines are at their harmonic, transverse frequencies. Stability away from Γ wasn't calculated. Intensities are areas, averaged over directions and for a mole of the formula as it's written. A relative one has the largest as 100, and is null where symmetry forbids the line. Brackets give the direction of the field that is absorbed. Only the main shares of the kinetic energy are given.", "The values leave out spin–orbit coupling.", "The remaining notes are on the crystal's structure and ground state.", "r²SCAN puts Cu's and Ag's filled d levels too high, so such a compound's gap is typically 0.6 to 1.1 eV too narrow, and can close."], "caution": "Some of these results are doubtful; see the notes after them.", "structure": {"cell": {"a": 5.885, "c": 10.251}, "sites": [["Ca", "2a", 0, 0, 0], ["Cu", "4d", 0, 0.5, 0.25], ["Sn", "2b", 0, 0, 0.5], ["S", "8i", 0.2279, 0.2279, 0.3539]], "relaxed_in": "r²SCAN", "starting_structure": "a calculated one from the Alexandria database"}, "values": {"infrared_active_lines": 10, "strongest_line_cm-1": 220, "its_intensity_km_per_mol": 511, "total_intensity_km_per_mol": 1934, "highest_polar_longitudinal_frequency_cm-1": 365, "lines": [{"frequency_cm-1": 64, "symmetry": "E (⊥ c)", "relative_intensity": 0, "raman_active": true, "kinetic_energy": "Cu 44%, S 25%, Ca 21%"}, {"frequency_cm-1": 64, "symmetry": "B1", "relative_intensity": null, "raman_active": true, "kinetic_energy": "Cu 97%"}, {"frequency_cm-1": 90, "symmetry": "B2 (∥ c)", "relative_intensity": 0, "raman_active": true, "kinetic_energy": "Ca 58%, S 20%, Sn 19%"}, {"frequency_cm-1": 90, "symmetry": "E (⊥ c)", "relative_intensity": 0, "raman_active": true, "kinetic_energy": "Cu 64%, Sn 18%"}, {"frequency_cm-1": 121, "symmetry": "B2 (∥ c)", "relative_intensity": 2, "raman_active": true, "kinetic_energy": "Cu 66%, Sn 23%"}, {"frequency_cm-1": 154, "symmetry": "E (⊥ c)", "relative_intensity": 0, "raman_active": true, "kinetic_energy": "Cu 39%, Sn 23%, Ca 21%"}, {"frequency_cm-1": 220, "symmetry": "E (⊥ c)", "relative_intensity": 100, "raman_active": true, "kinetic_energy": "S 75%, Cu 21%", "motion": "stretches Cu–S"}, {"frequency_cm-1": 243, "symmetry": "B1", "relative_intensity": null, "raman_active": true, "kinetic_energy": "S 97%", "motion": "stretches Cu–S"}, {"frequency_cm-1": 247, "symmetry": "A1", "relative_intensity": null, "raman_active": true, "kinetic_energy": "S 100%"}, {"frequency_cm-1": 255, "symmetry": "A2", "relative_intensity": null, "raman_active": false, "kinetic_energy": "S 100%", "motion": "stretches Cu–S"}, {"frequency_cm-1": 264, "symmetry": "B2 (∥ c)", "relative_intensity": 97, "raman_active": true, "kinetic_energy": "S 57%, Ca 27%, Sn 15%"}, {"frequency_cm-1": 268, "symmetry": "E (⊥ c)", "relative_intensity": 64, "raman_active": true, "kinetic_energy": "S 56%, Ca 42%"}, {"frequency_cm-1": 328, "symmetry": "A1", "relative_intensity": null, "raman_active": true, "kinetic_energy": "S 100%", "motion": "stretches Sn–S"}, {"frequency_cm-1": 348, "symmetry": "E (⊥ c)", "relative_intensity": 89, "raman_active": true, "kinetic_energy": "S 83%, Sn 16%", "motion": "stretches Sn–S"}, {"frequency_cm-1": 356, "symmetry": "B2 (∥ c)", "relative_intensity": 25, "raman_active": true, "kinetic_energy": "S 82%", "motion": "stretches Sn–S"}]}, "ground_state": {"method": "r²SCAN", "program": "dft", "energy_above_hull_meV_per_atom": 93, "magnetic_order": "none"}, "notes_on_the_results": {"notes": ["The second strongest line, at 264 cm⁻¹, is 97% as strong as the strongest, so a small error could make them change places.", "The Born charges, as means over directions and each element's atoms, are 2.39 for Ca, 0.79 for Cu, 3.09 for Sn and −1.76 for S. A line's dipole needn't follow from the mean Born charges, since their principal values run from −2.28 to −1.34 for S."]}, "run_times": {"this_property": ["r²SCAN DFPT Γ-point phonons, permittivity and Born charges with their ground state (8 atoms, 147 k-points, 7×7×7 k-mesh for the density and further k-points of its own for the field's response): 79 s on 16 vCPUs (Intel Xeon)."]}}